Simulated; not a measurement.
{"molecule": "Ti(NHMe)(NMe2)3", "what": "The cross section and rate for the ionisation of tris(dimethylamido)(methylamido)titanium by electrons, with its polarisability, in the gas", "formula": "C7H22N4Ti", "ligands": {"NHMe": "methylamido", "NMe2": "dimethylamido"}, "about": "Each species is calculated as one molecule in vacuum, in its lowest form found. Molecules are chosen to fill series, and some have never been made.", "series": ["The ions of M(NHMe)(NMe2)3, in the gas", "The ions of Ti(NMe2)3X, in the gas", "The ions of Ti(NHMe)X3, in the gas", "The ions of Ti(NHMe)₄₋ₙ(NMe2)ₙ, in the gas"], "method": {"structure": "The lowest form found of the neutral, a singlet, from starts that the learned potential OrbMol-v2 proposed. It was relaxed in ωB97X-D3(BJ), in PySCF.", "cross_section": "The binary-encounter-Bethe (BEB) model of Kim and Rudd (Phys. Rev. A 50, 3954), a formula with no fitted constant, on the binding and kinetic energies of Hartree–Fock orbitals from PySCF 2.15.1. Those are in def2-TZVP. The level with the largest share (86%) of the orbital that ωB97X-D3(BJ)'s ion lacks is moved to ωB97M-V's vertical ionisation energy, as is any that lies above that, and the others keep Hartree–Fock's energies, which are often too deep. The rates depend strongly on those levels, so they're rougher than the peak. It's the total over all the ions that a collision gives, but leaves out excitation followed by autoionisation. Orbitals of like energies are listed together. Atoms beyond Ne have that basis uncontracted, and SBKJC core potentials, after Huo and Kim (Chem. Phys. Lett. 319, 576). Ionisation from those cores is left out.", "on_G₀W₀'s_levels": "The same sum, on ωB97X-D3(BJ)'s orbitals in that basis, with their binding energies from PySCF's G₀W₀ (density-fitted, by analytic continuation), and with no level moved. Each estimates a band of the photoelectron spectrum, without spin–orbit coupling, though beyond about 20 eV a real band often breaks up into satellites. Levels that DFT puts deeper than 40 eV only keep DFT's energies, and are marked so. A level's make-up is Löwdin's, in the free atoms' orbitals.", "dipole_and_polarisability": "ωB97M-V without its VV10 term, in PySCF, with all electrons in x2c-TZVPPall and diffuse functions. The polarisability is the electronic part alone, from the dipole in small static fields."}, "checks_against_measurements": ["On 1 measured peak cross section of a transition metal's compound, BEB on Hartree–Fock's levels is off by 0.30 Å² (2.0%), but that is too few to judge. BEB on G₀W₀'s levels is off by 9.7%.", "The rates, and the cross sections away from the peak, aren't checked.", "On 23 measured first photoelectron bands of transition metals' compounds (mostly closed shells), G₀W₀ is off by a mean of 0.25 eV (2.6%) and at most 0.7 eV, which passes the limit of 5% that was set beforehand. Their deeper levels aren't checked.", "On 16 measured polarisabilities (of hydrides, halides, three metallocenes and OsO4), ωB97M-V is off by a mean of 0.31 Å³ (3.6%), which passes the limit of 6% that was set beforehand, as do its trends. It had no case like this one, so this counts as unchecked."], "vertical_ionisation_energy_eV": {"ωB97M-V": 7.53, "PBE0-D3(BJ)": 7.19, "r²SCAN-D4": 6.9, "B2GP-PLYP-D3(BJ)": 7.44}, "Hartree–Fock_orbitals_[binding_eV,kinetic_eV,electrons]": [[8.9, 42.0, 2, "moved to the ionisation energy"], [9.0, 41.3, 2], [9.3, 42.6, 2], [9.9, 40.3, 2], [12.2, 41.8, 2], [12.5, 46.4, 4], [12.8, 41.9, 2], [13.7, 33.6, 6], [14.4, 27.5, 6], [14.9, 36.9, 2], [15.5, 27.9, 2], [16.0, 33.4, 6], [16.6, 28.9, 8], [17.0, 28.9, 4], [17.3, 28.7, 2], [22.2, 40.3, 6], [23.7, 38.8, 2], [25.6, 36.8, 6], [30.6, 48.1, 2], [31.8, 47.4, 6], [51.4, 66.0, 6], [81.8, 37.6, 2], [305.9, 436.0, 14], [422.2, 601.9, 8]], "BEB_cross_section_Å²": {"8 eV": 0.0983, "10 eV": 0.77, "12 eV": 1.97, "15 eV": 4.51, "20 eV": 11.1, "30 eV": 21.2, "50 eV": 29.9, "70 eV": 32.0, "100 eV": 31.4, "200 eV": 25.2, "500 eV": 14.9, "1000 eV": 9.04}, "its_peak": {"eV": 76, "Å²": 32.1}, "BEB_rate_coefficient_for_Maxwellian_electrons_m³_per_s": {"kT = 2 eV": {"value": 1.1e-15, "with_the_methods'_highest_and_lowest_ionisation_energies": [1.1e-15, 1.4e-15]}, "kT = 3 eV": {"value": 7.3e-15, "with_the_methods'_highest_and_lowest_ionisation_energies": [7.3e-15, 8.3e-15]}, "kT = 5 eV": {"value": 4.3e-14, "with_the_methods'_highest_and_lowest_ionisation_energies": [4.3e-14, 4.5e-14]}, "kT = 10 eV": {"value": 2.2e-13, "with_the_methods'_highest_and_lowest_ionisation_energies": [2.2e-13, 2.2e-13]}}, "on_G₀W₀'s_levels": {"G₀W₀_levels_[binding_eV,kinetic_eV,electrons,make-up]": [[7.9, 43.5, 4, "73% N 2p"], [8.2, 46.2, 2, "62% N 2p"], [8.7, 43.4, 2, "64% N 2p"], [10.8, 44.1, 2, "45% N 2p, 21% C 2p"], [10.9, 50.7, 4, "42% N 2p"], [11.2, 46.6, 2, "44% N 2p, 20% H 1s"], [12.8, 34.0, 6, "53% C 2p, 33% H 1s"], [13.5, 28.2, 6, "59% C 2p, 38% H 1s"], [13.7, 36.5, 2, "40% C 2p, 31% N 2p"], [14.3, 28.2, 2, "54% C 2p, 29% H 1s"], [14.7, 34.0, 6, "49% C 2p, 26% N 2p"], [15.1, 30.0, 8, "48% C 2p, 24% H 1s"], [15.4, 27.4, 2, "51% C 2p, 24% H 1s"], [15.6, 29.4, 4, "44% C 2p, 26% N 2p"], [19.5, 41.4, 6, "32% H 1s, 23% C 2p"], [20.9, 40.0, 2, "35% H 1s, 29% C 2s"], [22.5, 38.1, 6, "48% C 2s, 31% H 1s"], [25.9, 48.6, 2, "46% N 2s, 20% C 2s"], [26.8, 48.0, 6, "42% N 2s, 27% C 2s"], [43.6, 64.8, 6, "97% Ti 3p", "DFT's"], [68.8, 36.9, 2, "95% Ti 3s", "DFT's"], [279.9, 435.5, 14, "99% C 1s", "DFT's"], [391.1, 601.4, 8, "100% N 1s", "DFT's"]], "BEB_cross_section_Å²": {"8 eV": 0.0526, "10 eV": 1.34, "12 eV": 3.03, "15 eV": 6.64, "20 eV": 14.8, "30 eV": 26.3, "50 eV": 35.5, "70 eV": 37.4, "100 eV": 36.2, "200 eV": 28.7, "500 eV": 16.8, "1000 eV": 10.2}, "its_peak": {"eV": 73, "Å²": 37.4}, "BEB_rate_coefficient_for_Maxwellian_electrons_m³_per_s": {"kT = 2 eV": 1.7e-15, "kT = 3 eV": 1.1e-14, "kT = 5 eV": 5.8e-14, "kT = 10 eV": 2.7e-13}, "agreement": "Its first level, at 7.80 eV, is 4% above ωB97M-V's vertical ionisation energy. Its peak is 16% above that on Hartree–Fock's levels, and its rate at kT = 3 eV is 44% above theirs."}, "in_ωB97M-V": {"dipole_moment_D": 0.48, "mean_polarisability_Å³": 25.4}, "atoms_in_ωB97X-D3(BJ)_Å": "Ti 0.000 0.000 0.000; C 2.611 1.407 -0.418; N 1.170 1.493 -0.255; H 2.951 1.746 -1.415; H 3.161 1.996 0.340; H 2.934 0.359 -0.305; H 0.840 2.449 -0.267; C 1.120 -2.664 0.908; N 0.872 -1.255 1.110; C 1.422 -0.742 2.350; H 2.205 -2.890 0.891; H 0.671 -3.277 1.715; H 0.687 -2.989 -0.050; H 2.521 -0.881 2.400; H 0.983 -1.246 3.234; H 1.220 0.338 2.445; C -1.636 -1.502 -1.986; N -0.372 -0.895 -1.630; C 0.624 -0.995 -2.677; H -2.070 -1.044 -2.898; H -1.524 -2.586 -2.187; H -2.361 -1.385 -1.167; H 0.847 -2.052 -2.926; H 0.293 -0.496 -3.610; H 1.566 -0.519 -2.363; C -2.257 0.209 2.045; N -1.620 0.546 0.794; C -2.351 1.505 -0.010; H -3.256 -0.243 1.885; H -2.398 1.101 2.686; H -1.641 -0.516 2.597; H -3.360 1.136 -0.278; H -2.472 2.476 0.509; H -1.815 1.701 -0.957", "run_times": ["ωB97X-D3(BJ) relaxations of a neutral species, with its vibrations, and its single points in four functionals and with spin–orbit coupling, and its ions at that structure, its Hartree–Fock orbitals and its dipole in small fields, in PySCF (34 atoms): 3,469 s on 16 vCPUs (AMD EPYC).", "ωB97X-D3(BJ) single points of a neutral and its cation, with the neutral's Hartree–Fock orbitals and G0W0 levels, in PySCF (34 atoms): 529 s on 16 vCPUs (Intel Xeon)."]}